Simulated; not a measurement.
{"formula": "NaRaIrH6", "space_group": "F-43m", "property": "band gap", "method": {"name": "HSE06, without phonons or spin–orbit coupling, but for the values that name the coupling", "program": "dft", "known_error": "In our tests on nine compounds of Pd, Pt or Ir without moments, none an oxide, fluoride or chloride, HSE06 missed the measured gap by 0.3 eV on average, either way."}, "notes": ["If this gap lies between the filled and the empty d levels of Ir, excitations within that shell can absorb light far below it.", "The change that spin–orbit coupling makes to the gap is from HSE06 made self-consistent with it.", "The remaining notes are on the crystal's structure and ground state.", "Nearly all the compounds of Ra from which the hull is built are copies of like elements' compounds, so a missing competing phase is likelier than usual."], "structure": {"cell": {"a": 7.977}, "sites": [["Na", "4a", 0, 0, 0], ["Ra", "4b", 0.5, 0.5, 0.5], ["Ir", "4c", 0.25, 0.25, 0.25], ["H", "24g", 0.0401, 0.25, 0.25]], "relaxed_in": "r²SCAN", "starting_structure": "a calculated one, made by putting other elements into a structure from the Materials Project or the Crystallography Open Database, with its cell estimated from like compounds, by learned potentials and a fit to DFT's volumes"}, "values": {"band_gap_eV": 4.52, "gap_type": "indirect", "valence_top_at": "Γ", "conduction_bottom_at": "X", "least_direct_gap_eV": 4.56, "least_direct_gap_at": "X", "band_gap_with_spin_orbit_eV": 4.18, "least_direct_gap_with_spin_orbit_eV": 4.25}, "ground_state": {"method": "r²SCAN", "program": "dft", "energy_above_hull_meV_per_atom": 0, "band_gap_eV": 3.55, "band_gap_with_spin_orbit_eV": 3.27, "magnetic_order": "none"}, "run_times": {"this_property": ["HSE06 single point (9 atoms, 4×4×4 k-mesh): 7 s on 16 vCPUs (AMD EPYC).", "HSE06 single point with band energies (9 atoms, 3×3×3 k-mesh, bands at 3 k-points): 7 s on 16 vCPUs (AMD EPYC).", "HSE06+SOC single point with band energies (9 atoms, 3×3×3 k-mesh, bands at 3 k-points): 2.7 min on 16 vCPUs (AMD EPYC).", "Together these used 47 vCPU-minutes."]}}